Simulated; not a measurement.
{"formula": "TaRhPt4", "space_group": "C2/m", "property": "orbital make-up of the electronic states", "method": {"name": "r²SCAN, with Löwdin's projections of the states", "program": "our DFT code", "known_error": "In our tests on 61 crystals, our DFT code and VASP agreed within 0.05 eV on a centre and 1 point on a share nine times in ten, but another choice of orbitals often changes a share by 10 to 60% of itself, and typically moves a centre by 0.1 eV, or by 0.3 for an early metal's d and 0.7 for a metal's p."}, "notes": ["Our DFT code projects the states on free atoms' orbitals, made orthogonal by Löwdin's method, and our own script averages over energy, so counts and shares are approximate.", "A shell's centre is the mean energy of the middle 80% of its filled states, over all its element's atoms, and its marks are the means around their 10% and 90% points. Its count includes its share of the bonds, so a formally empty shell has one too.", "Energies are from the Fermi level, and states are counted down to −12 eV, or −17 for Ta 5d. A shell may have gaps between its marks, so its centre is a mean and needn't be a level. Weight in a distant band can pull a mark far out, and the centre too.", "Densities of states are of both spins, and are converged to about 5%, except beside narrow peaks and in dips. Those at the Fermi level are averaged over about 0.1 eV, so beside a steep edge they take in its tail.", "The rest of the states lies in shells that aren't named, such as most elements' outer s, or in no orbital, as between the atoms. Most metals' empty p shells aren't projected on, so their neighbours' counts and shares take in part of that weight.", "These states are calculated without spin–orbit coupling, which would split Pt 5d and Ta 5d."], "values": {"filled_shells": {"Ta 5d": {"electrons_per_atom": 3.7, "centre_eV": -3.76, "lower_mark_eV": -6.6, "upper_mark_eV": -1.0}, "Rh 4d": {"electrons_per_atom": 8.3, "centre_eV": -2.85, "lower_mark_eV": -5.8, "upper_mark_eV": -0.6}, "Pt 5d": {"electrons_per_atom": 8.9, "centre_eV": -3.83, "lower_mark_eV": -6.3, "upper_mark_eV": -1.2}}, "states_at_the_fermi_level_per_eV_per_atom": 0.78, "mean_states_per_eV_per_atom_in_ranges_from_the_fermi_level": {"−1.5 to 0 eV": 0.87, "−0.3 to 0 eV": 0.78, "0 to 0.3 eV": 0.77, "0 to 1.5 eV": 0.57}, "shares_at_the_fermi_level_percent": {"Pt 5d": 49, "Rh 4d": 33, "Ta 5d": 10, "the rest": 9}, "states_at_the_fermi_level_per_eV_per_atom_of_its_element": {"Ta 5d": 0.45, "Rh 4d": 1.54, "Pt 5d": 0.57}}, "structure": {"cell": {"a": 4.832, "b": 8.393, "c": 4.795, "beta": 109.83}, "sites": [["Ta", "2a", 0, 0, 0], ["Rh", "2d", 0, 0.5, 0.5], ["Pt", "4g", 0, 0.3359, 0], ["Pt", "4h", 0, 0.1644, 0.5]], "relaxed_in": "r²SCAN", "starting_structure": "a calculated one from the Alexandria database"}, "ground_state": {"method": "r²SCAN", "program": "our DFT code", "energy_above_hull_meV_per_atom": 43, "magnetic_order": "none"}, "notes_on_the_results": {"notes": ["Within 1.5 eV of the Fermi level the density of states, per eV and atom and averaged over about 0.1 eV, is highest (1.15) at the lower end of that range. Within 1.5 eV of the Fermi level it is lowest (0.30) at +1.10 eV."]}, "run_times": {"this_property": ["Our DFT code, r²SCAN single point with density of states (6 atoms, 648 k-points, 4,335-point k-mesh for the density of states): 30 s on 16 vCPUs (AMD EPYC)."]}}